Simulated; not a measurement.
{"formula": "SrNi6Al12", "space_group": "R-3m", "property": "optical response and colour of a metal", "method": {"name": "r²SCAN", "program": "dft", "known_error": "In our tests on 21 metals, its reflectance near 633 nm missed the measured one by 4 percentage points in the median, but by 19 to 28 in copper, TiN and AuAl₂, and in an earlier test by 38 in VN."}, "notes": ["The spectrum is that of independent particles, without local fields or spin–orbit coupling. The free electrons' damping isn't calculated, but taken as 0.1 eV. The transitions between bands are smeared by 0.1 eV, and their lifetimes, which would smooth peaks and dips, are left out.", "A reflectance is a flat surface's at normal incidence, and the colour is that of its mirror reflection in daylight. They and ε are means over polarisations. The film is free-standing and has that mean ε, and the sunlight is AM1.5G. The sphere is far smaller than the wavelength, and a value for a range is a mean over photon energy.", "The lowest plasmon is taken as the first energy at which ε₁ rises through zero with an ε₂ under 2, or under 5 if that zero is sharp. The strongest peak of energy loss can lie far higher. Over 8 eV ε₁ often grazes zero, so the plasmon can be many eV wide, and another zero could have counted. Its energy hasn't been tested against measurement."], "structure": {"cell": {"a": 10.957, "c": 8.365}, "sites": [["Sr", "3a", 0, 0, 0], ["Ni", "18h", 0.1407, 0.8593, 0.5914], ["Al", "18g", 0.3786, 0, 0.5], ["Al", "18h", 0.0889, 0.9111, 0.3358]], "relaxed_in": "r²SCAN", "starting_structure": "a calculated one from the Alexandria database"}, "values": {"unscreened_plasma_energy_of_free_electrons_eV": 2.65, "least_unscreened_plasma_energy_over_polarisations_eV": 2.42, "polarisation_of_plasmon_and_onset": "along c", "lowest_plasmon_eV": 16.06, "interband_onset_eV": null, "reflectance_percent": {"450 nm": 55, "550 nm": 60, "633 nm": 59, "650 nm": 60}, "permittivity_at_633_nm": {"ε1": -1.3, "ε2": 28}, "interband_ε2": {"0.5 eV": 79, "0.75 eV": 54, "1 eV": 38, "1.25 eV": 36, "1.5 eV": 35, "2 eV": 27, "3 eV": 18, "5 eV": 7.3}, "plasmonic_quality_−ε1/ε2_at_633_nm": 0.05, "colour_CIELAB": {"L*": 81, "a*": -1, "b*": 3, "C*": 3}, "sunlight_absorbed_by_an_opaque_piece_percent": 39, "daylight_through_a_10_nm_film_percent": 18, "width_of_hyperbolic_range_eV": 0.0, "absorption_of_a_small_sphere_in_water_um2_per_um3": {"400 to 700 nm": 12, "700 to 1350 nm": 3.9}, "mean_interband_ε2_from_800_to_2500_nm": 45}, "ground_state": {"method": "r²SCAN", "program": "dft", "energy_above_hull_meV_per_atom": 100, "magnetic_order": "none"}, "notes_on_the_results": {"notes": ["The free electrons' plasma energy is 2.65 eV (2.4 across c and 3.1 along c). The plasmon is given for light polarised along c, where the crystal conducts best. That polarisation's ε₁ first rises through zero at 0.38 eV, but with an ε₂ of 97 that is too damped to count as a plasmon. The lowest zero that is sharp, or has little loss, is the plasmon at 16.06 eV.", "For light polarised along c, the ε₂ of the transitions between bands is already over 1 at 0.3 eV, the lowest energy that is looked at, so no onset is given. A clear window, in which it stays under 1 just above the plasmon, is looked for only where the plasmon lies under 5 eV.", "At 633 nm, depending on the polarisation, it reflects 61% across c and 55% along c, a contrast of 6 points.", "The absorption of a small sphere of it in water has no strong, clear peak between 0.5 and 5 eV, but rises to 69 μm² per μm³ by 5 eV. The sphere's plasmon needs ε₁ near −3.5 and a small ε₂.", "From 2.07 eV to 2.96 eV, ε₁ is negative for one polarisation and positive for another, and that is the widest of several such stretches. But to count as hyperbolic it has to be larger in size than ε₂ in both, and no such range is 0.05 eV wide. Within that stretch it comes nearest at 2.20 eV, where ε is −7.2 + 29i across c and 2.1 + 18i along c."]}, "run_times": {"this_property": ["r²SCAN single point with independent-particle optics (19 atoms, 208 k-points, 202 bands, k·p interpolation between the k-points): 4.4 min on 4 vCPUs (Intel Xeon)."]}}